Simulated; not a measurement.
{"formula": "C30H30N6O4", "space_group": "P-1", "property": "orbital make-up of the electronic states", "method": {"name": "r²SCAN+rVV10, with Löwdin's projections of the states", "program": "our DFT code", "known_error": "In our tests on 61 crystals, our DFT code and VASP agreed within 0.05 eV on a centre and 1 point on a share nine times in ten, but another choice of orbitals often changes a share by 10 to 60% of itself, and typically moves a centre by 0.1 eV, or by 0.3 for an early metal's d and 0.7 for a metal's p."}, "notes": ["Our DFT code projects the states on free atoms' orbitals, made orthogonal by Löwdin's method, and our own script averages over energy, so counts and shares are approximate.", "A shell's centre is the mean energy of the middle 80% of its filled states, over all its element's atoms, and its marks are the means around their 10% and 90% points. Its count includes its share of the bonds, so a formally empty shell has one too.", "Energies are from the valence-band top, and states are counted down to −12 eV. A shell may have gaps between its marks, so its centre is a mean and needn't be a level. Weight in a distant band can pull a mark far out, and the centre too.", "The shares of the highest filled and the lowest empty state are means over any states that are degenerate with them. Those within 0.3 eV can differ, since a flatter band nearby can outweigh that state.", "The rest of the states lies in shells that aren't named, such as most elements' outer s, or in no orbital, as between the atoms."], "caution": "Some of these results are doubtful; see the notes after them.", "values": {"filled_shells": {"C 2p": {"electrons_per_atom": 2.7, "centre_eV": -5.91, "lower_mark_eV": -10.0, "upper_mark_eV": -2.5}, "H 1s": {"electrons_per_atom": 0.7, "centre_eV": -6.4, "lower_mark_eV": -10.5, "upper_mark_eV": -3.0}, "O 2p": {"electrons_per_atom": 4.6, "centre_eV": -4.62, "lower_mark_eV": -9.1, "upper_mark_eV": -1.6}, "N 2p": {"electrons_per_atom": 3.5, "centre_eV": -4.83, "lower_mark_eV": -8.6, "upper_mark_eV": -2.0}}, "shares_within_0.3_eV_of_the_valence_band_top_percent": {"C 2p": 68, "N 2p": 27, "H 1s": 3, "the rest": 2}, "shares_within_0.3_eV_of_the_conduction_band_bottom_percent": {"C 2p": 67, "N 2p": 30, "H 1s": 1, "the rest": 1}, "shares_of_the_highest_filled_state_percent": {"C 2p": 66, "N 2p": 29, "H 1s": 3, "the rest": 2}, "shares_of_the_lowest_empty_state_percent": {"C 2p": 66, "N 2p": 30, "H 1s": 1, "O 2p": 1, "the rest": 2}}, "structure": {"cell": {"a": 6.784, "b": 7.809, "c": 12.183, "alpha": 89.71, "beta": 83.68, "gamma": 74.69}, "sites": [["C", "2i", 0.0174, 0.0101, 0.4418], ["C", "2i", 0.032, 0.6349, 0.8865], ["C", "2i", 0.0446, 0.8142, 0.6021], ["C", "2i", 0.0773, 0.6198, 0.7622], ["C", "2i", 0.1116, 0.8603, 0.3723], ["C", "2i", 0.1357, 0.6694, 0.5298], ["C", "2i", 0.1673, 0.6937, 0.4166], ["C", "2i", 0.2379, 0.6863, 0.0211], ["C", "2i", 0.3135, 0.0491, 0.8031], ["C", "2i", 0.3537, 0.8121, 0.0566], ["C", "2i", 0.4011, 0.1378, 0.5761], ["C", "2i", 0.4371, 0.1767, 0.468], ["C", "2i", 0.4249, 0.9184, 0.724], ["C", "2i", 0.4623, 0.9593, 0.6123], ["C", "2i", 0.4942, 0.2538, 0.2384], ["H", "2i", -0.0054, 0.5288, 0.7326], ["H", "2i", 0.0631, 0.1053, 0.2366], ["H", "2i", 0.0921, 0.5025, 0.9181], ["H", "2i", 0.134, 0.3219, 0.0885], ["H", "2i", 0.1394, 0.8725, 0.2837], ["H", "2i", 0.1312, 0.6644, 0.0904], ["H", "2i", 0.1329, 0.0343, 0.0519], ["H", "2i", 0.1788, 0.5371, 0.5621], ["H", "2i", 0.2391, 0.5805, 0.3616], ["H", "2i", 0.2423, 0.5602, 0.74], ["H", "2i", 0.3473, 0.5588, -0.0046], ["H", "2i", 0.3247, 0.2425, 0.6365], ["H", "2i", 0.3907, 0.3128, 0.4417], ["H", "2i", 0.447, 0.7476, 0.1201], ["H", "2i", 0.458, 0.8397, 0.9875], ["O", "2i", 0.1283, 0.7573, 0.9306], ["O", "2i", 0.2235, 0.9743, 0.1048], ["N", "2i", 0.0164, 0.7912, 0.7123], ["N", "2i", 0.2223, 0.16, 0.8663], ["N", "2i", 0.4228, 0.3973, 0.2107]], "relaxed_in": "r²SCAN+rVV10", "starting_structure": "a measured one from the Crystallography Open Database"}, "ground_state": {"method": "r²SCAN+rVV10", "program": "our DFT code", "energy_above_hull_meV_per_atom": 257, "magnetic_order": "none"}, "notes_on_the_results": {"notes": ["What a shell has below the lowest energy that is counted, as in the 2s bands of N, O and F, is left out, so its count can be short. That limit may run through a band here, so the marks and centres of H 1s may depend on it.", "The remaining notes are on the crystal's structure and ground state.", "Its volume ends 5% smaller than in the measured structure from which it began. The calculation leaves out thermal and zero-point expansion.", "In r²SCAN+rVV10, a gap as narrow as this crystal's is often half the real one, or less."]}, "run_times": {"this_property": ["Our DFT code, r²SCAN+rVV10 single point with density of states (70 atoms, 60 k-points, 360-point k-mesh for the density of states): 6.8 min on 16 vCPUs (Intel Xeon)."]}}